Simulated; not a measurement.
{"formula": "Cu2ZnGeS4", "space_group": "I-4", "property": "point defect", "of": {"defect": "Zn vacancy"}, "method": {"name": "HSE06 supercell at one k-point, with the atoms held where r²SCAN left them after a search in PBEsol, and corrected for its size", "program": "VASP 6.6.1, with our DFT code for the band gap and the permittivities, and pydefect 0.10.1 for the correction", "known_error": "This sort of defect wasn't checked systematically, but donors' levels deeper than 0.1 eV were 0.3 eV from measured ones on average, and anion vacancies' 0.5 eV."}, "notes": ["Charges from +2 to −2 were calculated, in a supercell of 48 atoms whose images lie 9.9 Å apart. There, at one mean-value k-point, away from Γ, VASP relaxed 19 defect structures with PBEsol, and then, with r²SCAN, the best at each charge that the defect held. A relaxation stops, often at its first step in the second functional, once it is predicted to gain under 4 meV more in the first or 8 meV in the second, and that gain is counted. One that runs out of steps may have up to 50 meV left. The size correction (after Kumagai and Oba) uses a static permittivity of 10.3 to 10.7 by axis.", "At a charge of 0 or above, the vacancy's holes can bond the anions around it in many ways. So further starting structures brought those anions together, or moved one towards the empty site. The most promising new structures, if any, were also relaxed in r²SCAN, and count where it finds them clearly lower. A still lower one isn't ruled out.", "The remaining notes are on the crystal's structure and ground state.", "r²SCAN puts Cu's and Ag's filled d levels too high, so such a compound's gap is typically 0.6 to 1.1 eV too narrow, and can close."], "caution": "Some of these results are doubtful; see the notes after them.", "structure": {"cell": {"a": 5.308, "c": 10.526}, "sites": [["Cu", "2a", 0, 0, 0], ["Cu", "2c", 0, 0.5, 0.25], ["Zn", "2b", 0, 0, 0.5], ["Ge", "2d", 0, 0.5, 0.75], ["S", "8g", 0.2423, 0.2501, 0.8729]], "relaxed_in": "r²SCAN", "starting_structure": "a calculated one from the Materials Cloud three-dimensional crystals database, as copied in the data set Massive Atomic Diversity"}, "values": {"host_band_gap_eV": 1.9, "stable_charges": [0, -1, -2], "further_charges_may_be_stable": true, "transition_levels": [{"charges": "0/-1", "above_valence_band_eV": null, "below_conduction_band_eV": null}, {"charges": "-1/-2", "above_valence_band_eV": null, "below_conduction_band_eV": null}]}, "ground_state": {"method": "r²SCAN", "program": "our DFT code", "energy_above_hull_meV_per_atom": 0, "magnetic_order": "none"}, "notes_on_the_results": {"notes": ["VASP then ran HSE06 on four of the defect's structures and on the perfect cell, with the atoms held. Those are the states that were stable in r²SCAN or might become so, and the hybrid hasn't tested any other charge. The valence-band top is the perfect cell's highest level, moved by r²SCAN's step from its k-point to the true top, and the gap of 1.9 eV is HSE06's by our DFT code.", "A carrier is widely spread in the hybrid. In so small a cell its exchange with itself and the size correction then make its level too deep, so that isn't settled. In our tests such acceptors came out 0.15 to 0.35 eV deeper than measured.", "As the Fermi level rises through the gap, the defect's charge goes from 0 to −1, then −2. (0/−1) isn't settled, and came out 0.14 eV above the valence-band top and 1.77 eV below the conduction-band bottom. (−1/−2) isn't settled, and came out 0.62 eV above the valence-band top and 1.28 eV below the conduction-band bottom. No positive state was found to be stable in the gap.", "Counting from the valence-band top, the study from r²SCAN's energies, in the same gap, has (0/−1) not settled; (−1/−2) at 0.39 eV.", "At a charge of −2, its 4 nearest S (at first 2.33 Å away) move about 0.1 Å inwards. At a charge of −1, with one unpaired electron and 46% of the atoms' spin on two S and three Cu, its 4 nearest S (at first 2.33 Å away) move about 0.1 Å inwards. At a charge of 0, its 4 nearest S (at first 2.33 Å away) move about 0.1 Å inwards.", "At a charge of 0 and −1 a carrier has a wide orbital, which in so small a cell gains up to 0.15 eV too much by exchange with itself, so it may be bound that much less.", "The study in r²SCAN has these doubts, which the hybrid hasn't tested. With the Fermi level at the conduction-band bottom, Cu on Zn's site and a distant vacancy of Cu together cost 0.7 eV less, so there this vacancy may turn into such a pair."]}, "run_times": {"this_property": ["Our DFT code, r²SCAN single point (8 atoms, 75 k-points): 6 s on 4 vCPUs (AMD EPYC).", "Our DFT code, HSE06 single point with band energies (8 atoms, 5×5×5 k-mesh, bands at 1 k-point): 59 s on 16 vCPUs (AMD EPYC).", "Our DFT code, r²SCAN single point with band energies (8 atoms, 128 k-points, bands at 4 k-points): 8 s on 4 vCPUs (AMD EPYC).", "Our DFT code, r²SCAN DFPT Γ-point phonons, permittivity and Born charges with their ground state (8 atoms, 144 k-points, 9×9×9 k-mesh for the density and further k-points of its own for the field's response): 57 s on 16 vCPUs (AMD EPYC).", "pydefect, finite-size charge corrections, 18 runs: 2 to 4 s each on 4 vCPUs, summing to 54 s.", "Its runs, timed or not, include those on the perfect crystal, and the semilocal search for the defect's structures."]}}